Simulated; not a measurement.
{"material": "amorphous Si₀.₆Al₀.₄O₁.₈ on monolayer WSe₂", "family": "amorphous insulators on monolayer channels", "design": {"channel": "WSe2", "host": "Si", "guest": "Al", "share": 0.4, "nitrogen": 0}, "what": "one periodic stack of amorphous Si₀.₆Al₀.₄O₁.₈ and monolayer WSe₂, with two interfaces", "formula": "Al20W12H8O94Se24Si30", "method": "A stack is periodic, with one perfect trigonal prismatic sheet of 12 formula units between the two faces of a film of the insulator. The film was melted and quenched alone by the learned potential PET-MAD, with every mass set to 25 u, and four hydrogens on each face, which extra anions balance (two H₂O in an oxide). Restraints kept it within 21 Å, the anions apart, and each hydrogen on an anion near its face. That potential, with D3's dispersion, laid the sheet on the film and set the stack's height. Then r²SCAN+rVV10 relaxed its atoms for up to about eight steps at Γ, and r²SCAN at one other k-point lined up the sheet and the film's middle by the potentials at their atoms. The insulator's edges are medians over 6 cells of the glass alone, which PET-MAD quenched and r²SCAN relaxed. They are from PBE0 with 1/ε∞ of exact exchange, in one snapshot of PET-MAD's zero-point and 300 K vibrations. The sheet is cut from the 2H crystal, as r²SCAN+rVV10 relaxes that. Its edges are the free sheet's in HSE06, each moved as spin–orbit coupling moves r²SCAN's. The code is our DFT code, but for the crystal, the spin–orbit shifts and the glass's ε∞, which are VASP's.", "check_against_measurements": {"summary": "This method failed its check, against 20 barriers for holes by photoemission on MoS₂ and WS₂ of one or more layers. A change of insulator was 1.31 eV off (root mean square), where 0.5 was allowed and predicting no change gives 1.28. The values were 1.0 eV off, and the worst, one each of TiO₂ and ZnO, 2.5 eV. Three changes of channel on silica were 0.95 eV off, against 0.57. Six conduction edges by internal photoemission were from 0.4 eV too low to 1.4 eV too high. These figures are from before hydrogen was tethered to the anions in the melt. The channel's gap, which the barrier for electrons subtracts, is unchecked, as are the density, the permittivity and the bonds.", "properties": {}}, "caveats": ["The barriers rest on the dipoles of the film's faces, which the potential and the assumed amount of hydrogen set, and the standard errors leave that out. The potential feels no long-range field, and nothing keeps a film unpolarised. So a stack's barriers are for the film's middle, between faces whose own can differ by 2 eV. An insulator that is grown on a sheet may meet it quite differently, and its screening of the sheet's gap isn't included.", "A stack has a gap if r²SCAN gives it over 0.3 eV at its one k-point. The others are averaged in, and the mean is unsound if they are the majority.", "By our own rule, a cell is partly crystallised if its cations' strongest Bragg peak is over half a perfect crystal's. Glassy ones have 0.15 to 0.4 of it, and some lie between.", "The hybrid's gaps of these glasses can miss those of real films by about 2 eV either way. Silica's is 9.9 eV against a measured 8.9 (Afanas'ev and Stesmans, 2000).", "The quick quench leaves defects in some films, such as molecules of water, or silicon with under four anions."], "against_photoemission": "This very pair wasn't compared. In the check's SiO₂ on multilayer WSe₂, the insulator's conduction edge over the channel's valence edge is 0.41 eV below one group's measured value. This design may miss by another amount.", "this_stack": {"electron_barrier_ev": 2.946, "hole_barrier_ev": 4.002, "r2scan_gap_at_one_k_point_ev": 2.293}, "mean_of_all_stacks": {"electron_barrier_ev": 1.745, "hole_barrier_ev": 5.201, "percent_with_a_gap": 100.0}, "partly_crystallised": false, "strongest_bragg_peak_of_the_cations": 0.226, "closest_pair_across_without_hydrogen": {"atoms": "Se–O", "angstrom": 3.03}, "hydrogens_on_no_anion": 0, "oxygens_with_two_or_more_hydrogens": 0, "silicons_with_under_four_anions": 0, "quench_ps": 13.8, "structure_from_learned_potential": {"lattice_angstrom": [[11.424, 0.0, 0.0], [-5.712, 9.894, 0.0], [0.0, 0.0, 27.399]], "sites_fractional": [["W", 0.1848, 0.6714, 0.0586], ["Se", 0.852, 0.3385, 0.9982], ["Se", 0.8511, 0.3384, 0.12], ["W", 0.3515, 0.0058, 0.0584], ["Se", 0.0181, 0.6714, 0.9981], ["Se", 0.0184, 0.6726, 0.1192], ["W", 0.1848, 0.1714, 0.0587], ["Se", 0.8516, 0.8389, 0.9979], ["Se", 0.8517, 0.8387, 0.1195], ["W", 0.3519, 0.5052, 0.0586], ["Se", 0.0182, 0.1718, 0.9983], ["Se", 0.0186, 0.1715, 0.1196], ["W", 0.5203, 0.8396, 0.058], ["Se", 0.1845, 0.5044, 0.9982], ["Se", 0.1854, 0.5049, 0.1192], ["W", 0.5183, 0.3397, 0.0591], ["Se", 0.1849, 0.0053, 0.9978], ["Se", 0.1851, 0.0049, 0.1189], ["W", 0.6853, 0.6723, 0.0587], ["Se", 0.3516, 0.3384, 0.998], ["Se", 0.3513, 0.3386, 0.1193], ["W", 0.8515, 0.0052, 0.0588], ["Se", 0.5186, 0.6715, 0.9977], ["Se", 0.5184, 0.6727, 0.1187], ["W", 0.6861, 0.1719, 0.0591], ["Se", 0.3514, 0.8376, 0.9981], ["Se", 0.3543, 0.8407, 0.1181], ["W", 0.8515, 0.5047, 0.0589], ["Se", 0.5204, 0.174, 0.999], ["Se", 0.5176, 0.172, 0.1194], ["W", 0.0182, 0.839, 0.0585], ["Se", 0.6853, 0.5055, 0.9981], ["Se", 0.6848, 0.5057, 0.1194], ["W", 0.0175, 0.3379, 0.059], ["Se", 0.6863, 0.0063, 0.9977], ["Se", 0.6849, 0.0046, 0.1196], ["O", 0.9035, 0.3305, 0.8117], ["O", 0.6633, 0.2727, 0.5119], ["O", 0.0214, 0.2977, 0.5589], ["Si", 0.0484, 0.7375, 0.6508], ["O", 0.6266, 0.9666, 0.7677], ["O", 0.3039, 0.734, 0.3965], ["O", 0.3699, 0.4299, 0.5245], ["O", 0.5882, 0.6997, 0.2867], ["O", 0.5521, 0.9324, 0.8587], ["O", 0.9901, 0.3921, 0.6451], ["Si", 0.0254, 0.4227, 0.5864], ["O", 0.4822, 0.1586, 0.7362], ["Al", 0.1322, 0.642, 0.2733], ["Si", 0.8256, 0.3466, 0.7638], ["O", 0.7364, 0.524, 0.2693], ["Si", 0.8883, 0.5432, 0.3869], ["Al", 0.2355, 0.6475, 0.5302], ["O", 0.0181, 0.8319, 0.6895], ["Si", 0.1619, 0.2529, 0.8548], ["O", 0.0588, 0.2006, 0.8019], ["O", 0.7622, 0.9565, 0.2816], ["O", 0.1112, 0.1207, 0.7121], ["O", 0.3748, 0.5983, 0.3393], ["Si", 0.3267, 0.5745, 0.7339], ["O", 0.7029, 0.1477, 0.5847], ["O", 0.8092, 0.7957, 0.5467], ["O", 0.3693, 0.4713, 0.7592], ["O", 0.1652, 0.1269, 0.8793], ["O", 0.5324, 0.3875, 0.4601], ["O", 0.9746, 0.0673, 0.5187], ["Al", 0.5693, 0.4429, 0.252], ["Si", 0.2066, 0.9034, 0.5573], ["Si", 0.8759, 0.9229, 0.3039], ["O", 0.2823, 0.0631, 0.6677], ["O", 0.9355, 0.466, 0.7312], ["O", 0.0447, 0.6456, 0.4023], ["Si", 0.052, 0.4923, 0.6908], ["O", 0.5832, 0.6233, 0.4976], ["O", 0.1734, 0.4773, 0.7133], ["O", 0.3856, 0.0129, 0.9007], ["Al", 0.1026, 0.0103, 0.6668], ["O", 0.6088, 0.6433, 0.3795], ["O", 0.7895, 0.4655, 0.4292], ["O", 0.8701, 0.0569, 0.7401], ["Al", 0.0787, 0.2044, 0.3182], ["O", 0.0804, 0.8844, 0.5276], ["Si", 0.0121, 0.4056, 0.339], ["Si", 0.3763, 0.741, 0.3456], ["Si", 0.6923, 0.153, 0.5235], ["Si", 0.7346, 0.0586, 0.7257], ["Al", 0.7196, 0.6864, 0.8063], ["Al", 0.9744, 0.9429, 0.5528], ["O", 0.2374, 0.1282, 0.2225], ["O", 0.8625, 0.7912, 0.2762], ["O", 0.1556, 0.8234, 0.6101], ["Al", 0.3875, 0.1576, 0.6154], ["O", 0.695, 0.8187, 0.8222], ["O", 0.4337, 0.6561, 0.6918], ["O", 0.1056, 0.7569, 0.7802], ["O", 0.3469, 0.1581, 0.3104], ["O", 0.7681, 0.5585, 0.5195], ["Si", 0.4629, 0.0045, 0.8526], ["O", 0.2216, 0.7149, 0.2171], ["O", 0.2907, 0.7631, 0.3012], ["Si", 0.9791, 0.2053, 0.509], ["O", 0.8723, 0.7151, 0.8371], ["O", 0.1206, 0.4664, 0.3888], ["O", 0.0047, 0.6743, 0.278], ["Si", 0.5543, 0.4563, 0.6294], ["Al", 0.5753, 0.6812, 0.6629], ["O", 0.2821, 0.824, 0.533], ["Si", 0.5161, 0.5971, 0.3328], ["Al", 0.4609, 0.8763, 0.5417], ["O", 0.504, 0.1015, 0.6473], ["Si", 0.7534, 0.6913, 0.503], ["O", 0.5299, 0.8616, 0.3348], ["O", 0.3165, 0.675, 0.7724], ["O", 0.8458, 0.6425, 0.3545], ["O", 0.2009, 0.2651, 0.3678], ["Si", 0.6053, 0.0422, 0.6249], ["Al", 0.1894, 0.3595, 0.4185], ["O", 0.33, 0.906, 0.8183], ["O", 0.5261, 0.5807, 0.6062], ["Al", 0.4641, 0.5902, 0.5487], ["Al", 0.805, 0.6999, 0.6851], ["Si", 0.3988, 0.0451, 0.6961], ["Al", 0.3712, 0.8582, 0.2446], ["Si", 0.6039, 0.8505, 0.284], ["Si", 0.4531, 0.4627, 0.4738], ["O", 0.6241, 0.5469, 0.679], ["O", 0.8173, 0.7389, 0.4502], ["O", 0.8874, 0.6438, 0.6337], ["O", 0.045, 0.2785, 0.8791], ["Al", 0.3317, 0.2953, 0.3256], ["Al", 0.7798, 0.741, 0.3907], ["Si", 0.6697, 0.9412, 0.8217], ["O", 0.9242, 0.4706, 0.5656], ["O", 0.6991, 0.3666, 0.7789], ["O", 0.8112, 0.6927, 0.751], ["O", 0.7632, 0.2104, 0.7328], ["O", 0.8071, 0.0777, 0.8415], ["O", 0.5719, 0.546, 0.8226], ["O", 0.0398, 0.9988, 0.6108], ["Si", 0.861, 0.6545, 0.2912], ["O", 0.0772, 0.2826, 0.4635], ["Al", 0.9757, 0.7873, 0.7794], ["Si", 0.9366, 0.2217, 0.8339], ["O", 0.5202, 0.8576, 0.2383], ["Si", 0.4272, 0.4322, 0.8057], ["O", 0.5481, 0.1511, 0.8279], ["O", 0.3292, 0.0557, 0.5659], ["O", 0.7406, 0.8031, 0.6693], ["O", 0.3061, 0.383, 0.8475], ["O", 0.2212, 0.3085, 0.2796], ["O", 0.5698, 0.0075, 0.5069], ["O", 0.1043, 0.6499, 0.6777], ["Al", 0.2631, 0.7894, 0.7632], ["O", 0.3599, 0.4652, 0.4305], ["O", 0.3774, 0.0074, 0.2406], ["O", 0.3456, 0.8979, 0.715], ["O", 0.9633, 0.25, 0.3349], ["O", 0.0208, 0.0499, 0.2919], ["O", 0.4168, 0.3153, 0.6315], ["O", 0.8914, 0.4367, 0.3485], ["Si", 0.5423, 0.2462, 0.7847], ["Al", 0.8173, 0.5281, 0.5793], ["O", 0.1675, 0.5866, 0.474], ["O", 0.6787, 0.0204, 0.6715], ["O", 0.098, 0.4874, 0.2924], ["Si", 0.1614, 0.6137, 0.4185], ["O", 0.6573, 0.4268, 0.6013], ["O", 0.5058, 0.897, 0.6028], ["O", 0.4129, 0.7042, 0.5329], ["O", 0.8287, 0.1805, 0.4968], ["O", 0.5185, 0.5191, 0.2091], ["O", 0.4846, 0.4471, 0.3133], ["O", 0.501, 0.2764, 0.2348], ["O", 0.4372, 0.2958, 0.7983], ["Si", 0.3696, 0.1404, 0.2529], ["Si", 0.0127, 0.0737, 0.7569], ["O", 0.0079, 0.9527, 0.7866], ["Al", 0.6855, 0.4073, 0.4792], ["O", 0.8532, 0.8934, 0.3611], ["O", 0.176, 0.5513, 0.5812], ["H", 0.1756, 0.7144, 0.1874], ["H", 0.2246, 0.2708, 0.248], ["H", 0.1522, 0.0679, 0.2385], ["H", 0.5399, 0.6089, 0.2178], ["H", 0.9002, 0.7676, 0.8666], ["H", 0.2416, 0.8848, 0.8306], ["H", 0.2498, 0.128, 0.8821], ["H", 0.4377, 0.0653, 0.9287]]}, "structure_after_r2scan": {"lattice_angstrom": [[11.424, 0.0, 0.0], [-5.712, 9.894, 0.0], [0.0, 0.0, 27.399]], "sites_fractional": [["W", 0.2132, 0.6801, 0.0569], ["Se", 0.8799, 0.3471, 0.9959], ["Se", 0.879, 0.3467, 0.1183], ["W", 0.3784, 0.0134, 0.0565], ["Se", 0.0454, 0.6797, 0.9962], ["Se", 0.0445, 0.6803, 0.1171], ["W", 0.2128, 0.1802, 0.0572], ["Se", 0.8786, 0.8471, 0.9959], ["Se", 0.8791, 0.8473, 0.1181], ["W", 0.3794, 0.5138, 0.0571], ["Se", 0.0461, 0.1807, 0.9965], ["Se", 0.046, 0.1803, 0.1182], ["W", 0.5472, 0.8481, 0.0564], ["Se", 0.2126, 0.5135, 0.996], ["Se", 0.2132, 0.5137, 0.1182], ["W", 0.5454, 0.3485, 0.0573], ["Se", 0.2113, 0.014, 0.9959], ["Se", 0.2124, 0.0127, 0.1178], ["W", 0.7124, 0.6804, 0.0571], ["Se", 0.3786, 0.347, 0.996], ["Se", 0.3784, 0.3468, 0.1183], ["W", 0.8789, 0.0138, 0.057], ["Se", 0.546, 0.6802, 0.9958], ["Se", 0.546, 0.6819, 0.1177], ["W", 0.7139, 0.1803, 0.057], ["Se", 0.3791, 0.8461, 0.9959], ["Se", 0.3815, 0.8491, 0.1172], ["W", 0.8775, 0.5122, 0.0569], ["Se", 0.5476, 0.1825, 0.997], ["Se", 0.5457, 0.1803, 0.1177], ["W", 0.0455, 0.8478, 0.0567], ["Se", 0.7121, 0.514, 0.996], ["Se", 0.7119, 0.5138, 0.1184], ["W", 0.0461, 0.3475, 0.0572], ["Se", 0.7136, 0.0145, 0.9955], ["Se", 0.7127, 0.0137, 0.1182], ["O", 0.9027, 0.3377, 0.8119], ["O", 0.6533, 0.2697, 0.5123], ["O", 0.0171, 0.2963, 0.5589], ["Si", 0.0387, 0.735, 0.6498], ["O", 0.6153, 0.9588, 0.7684], ["O", 0.2998, 0.7305, 0.3962], ["O", 0.3659, 0.4277, 0.5258], ["O", 0.5869, 0.6966, 0.2873], ["O", 0.5428, 0.9314, 0.8598], ["O", 0.9826, 0.3906, 0.6446], ["Si", 0.018, 0.4207, 0.586], ["O", 0.4734, 0.1654, 0.7354], ["Al", 0.1295, 0.6389, 0.2723], ["Si", 0.8189, 0.3466, 0.7644], ["O", 0.7327, 0.5207, 0.2691], ["Si", 0.8834, 0.5393, 0.3869], ["Al", 0.2303, 0.6462, 0.53], ["O", 0.0068, 0.8294, 0.6879], ["Si", 0.1523, 0.2498, 0.8556], ["O", 0.0492, 0.1976, 0.8024], ["O", 0.7592, 0.9532, 0.2816], ["O", 0.0999, 0.1181, 0.7122], ["O", 0.3705, 0.5941, 0.3392], ["Si", 0.3169, 0.5716, 0.7349], ["O", 0.6951, 0.1476, 0.5856], ["O", 0.8045, 0.7931, 0.5472], ["O", 0.354, 0.4644, 0.7603], ["O", 0.1557, 0.1222, 0.8781], ["O", 0.526, 0.3861, 0.4599], ["O", 0.9636, 0.0639, 0.5185], ["Al", 0.5659, 0.4399, 0.2513], ["Si", 0.2004, 0.9023, 0.5568], ["Si", 0.8716, 0.9187, 0.3045], ["O", 0.2718, 0.059, 0.6683], ["O", 0.9247, 0.4626, 0.7296], ["O", 0.0396, 0.6421, 0.4027], ["Si", 0.0435, 0.4916, 0.6901], ["O", 0.5774, 0.6214, 0.4985], ["O", 0.1647, 0.4769, 0.713], ["O", 0.3826, 0.0223, 0.9011], ["Al", 0.0927, 0.0088, 0.6667], ["O", 0.6022, 0.6349, 0.38], ["O", 0.7845, 0.4628, 0.4295], ["O", 0.8589, 0.0496, 0.7412], ["Al", 0.0748, 0.2011, 0.3187], ["O", 0.076, 0.8856, 0.5264], ["Si", 0.0084, 0.4028, 0.3388], ["Si", 0.3727, 0.7372, 0.3452], ["Si", 0.6854, 0.1523, 0.5242], ["Si", 0.7243, 0.0539, 0.7273], ["Al", 0.7109, 0.6885, 0.8076], ["Al", 0.9688, 0.9418, 0.5521], ["O", 0.2336, 0.1245, 0.2218], ["O", 0.8604, 0.7882, 0.2765], ["O", 0.1459, 0.8189, 0.6088], ["Al", 0.3771, 0.1552, 0.6164], ["O", 0.6952, 0.8249, 0.8255], ["O", 0.4276, 0.6532, 0.6938], ["O", 0.0958, 0.7544, 0.7801], ["O", 0.3416, 0.1539, 0.3101], ["O", 0.7599, 0.5547, 0.52], ["Si", 0.4554, 0.0053, 0.8534], ["O", 0.2205, 0.713, 0.2168], ["O", 0.287, 0.7589, 0.301], ["Si", 0.9725, 0.2043, 0.5088], ["O", 0.8619, 0.7119, 0.8383], ["O", 0.1166, 0.4641, 0.3887], ["O", 0.0009, 0.6689, 0.2788], ["Si", 0.5464, 0.4534, 0.6309], ["Al", 0.5682, 0.6778, 0.6643], ["O", 0.2761, 0.8226, 0.533], ["Si", 0.5119, 0.5928, 0.3325], ["Al", 0.4539, 0.8746, 0.5427], ["O", 0.4949, 0.1006, 0.6481], ["Si", 0.7476, 0.6886, 0.5034], ["O", 0.5265, 0.8572, 0.3351], ["O", 0.3065, 0.6725, 0.7733], ["O", 0.8409, 0.6381, 0.3547], ["O", 0.1987, 0.2643, 0.368], ["Si", 0.5966, 0.0421, 0.6258], ["Al", 0.1843, 0.3571, 0.4183], ["O", 0.3202, 0.9043, 0.8202], ["O", 0.519, 0.5782, 0.6073], ["Al", 0.4588, 0.5882, 0.5495], ["Al", 0.8001, 0.7014, 0.6861], ["Si", 0.3907, 0.0458, 0.6973], ["Al", 0.3688, 0.8551, 0.2444], ["Si", 0.6009, 0.8467, 0.2842], ["Si", 0.4469, 0.461, 0.4744], ["O", 0.6172, 0.5447, 0.6802], ["O", 0.8114, 0.735, 0.4507], ["O", 0.878, 0.6396, 0.6332], ["O", 0.0366, 0.2773, 0.8797], ["Al", 0.3275, 0.2915, 0.325], ["Al", 0.7731, 0.7348, 0.3908], ["Si", 0.6614, 0.942, 0.8232], ["O", 0.914, 0.465, 0.5651], ["O", 0.6932, 0.3681, 0.7795], ["O", 0.8035, 0.6952, 0.7523], ["O", 0.7548, 0.2055, 0.7365], ["O", 0.7958, 0.084, 0.8413], ["O", 0.5597, 0.5516, 0.8229], ["O", 0.0371, 0.9993, 0.6097], ["Si", 0.8574, 0.6507, 0.2913], ["O", 0.0707, 0.2795, 0.4633], ["Al", 0.9662, 0.7846, 0.7823], ["Si", 0.9295, 0.2246, 0.8344], ["O", 0.5173, 0.8537, 0.2385], ["Si", 0.417, 0.4316, 0.807], ["O", 0.5416, 0.1475, 0.8258], ["O", 0.3228, 0.0541, 0.5666], ["O", 0.7327, 0.8015, 0.6698], ["O", 0.2962, 0.3808, 0.8488], ["O", 0.2159, 0.3037, 0.2795], ["O", 0.5652, 0.005, 0.5081], ["O", 0.096, 0.6495, 0.6774], ["Al", 0.255, 0.7887, 0.7651], ["O", 0.3528, 0.4663, 0.4322], ["O", 0.3747, 0.0039, 0.2408], ["O", 0.3407, 0.9007, 0.7178], ["O", 0.96, 0.2471, 0.3357], ["O", 0.017, 0.0459, 0.2936], ["O", 0.4081, 0.3129, 0.6335], ["O", 0.8871, 0.4328, 0.3489], ["Si", 0.536, 0.2479, 0.785], ["Al", 0.8075, 0.5226, 0.5796], ["O", 0.1635, 0.584, 0.474], ["O", 0.6698, 0.0215, 0.6727], ["O", 0.0942, 0.4841, 0.2922], ["Si", 0.1574, 0.6112, 0.4182], ["O", 0.648, 0.4228, 0.6022], ["O", 0.4967, 0.8969, 0.6038], ["O", 0.4074, 0.7026, 0.5342], ["O", 0.8228, 0.183, 0.4975], ["O", 0.5179, 0.5172, 0.208], ["O", 0.4797, 0.4433, 0.3123], ["O", 0.496, 0.2731, 0.2347], ["O", 0.4336, 0.2987, 0.8009], ["Si", 0.3654, 0.1362, 0.2526], ["Si", 0.0032, 0.0707, 0.7577], ["O", 0.0024, 0.9516, 0.7873], ["Al", 0.6786, 0.4047, 0.4788], ["O", 0.8449, 0.8867, 0.3614], ["O", 0.1674, 0.5513, 0.5812], ["H", 0.1778, 0.7125, 0.1862], ["H", 0.2186, 0.2675, 0.2475], ["H", 0.1475, 0.0619, 0.2367], ["H", 0.5389, 0.6073, 0.2159], ["H", 0.8879, 0.7537, 0.8699], ["H", 0.2331, 0.8848, 0.8331], ["H", 0.2393, 0.1266, 0.8872], ["H", 0.4379, 0.0769, 0.9281]]}, "definitions": "The barrier for holes is the channel's valence edge less the insulator's, and that for electrons is the insulator's conduction edge less the channel's. By our own rule, the glass's valence edge passes over one filled level for every 20 anions, which in oxides usually puts it 0.2 to 0.7 eV under the highest, and with nitrogen can put it further. Its conduction edge passes over up to as many empty levels that are spread over fewer than ten atoms.", "run_times": ["r²SCAN and HSE06 on the channel in our DFT code, 2 runs (3 to 12 atoms): 24 to 45 s each on 16 vCPUs (AMD EPYC, Intel Xeon).", "melt, quench and vibrations of the glass with PET-MAD, 6 runs (112 atoms): 2,626 to 3,510 s each on 4 vCPUs (AMD EPYC).", "r²SCAN relaxation of the glass in our DFT code, 6 runs (112 atoms): 91 to 248 s each on 16 vCPUs (AMD EPYC, Intel Xeon).", "levels of the glass in our DFT code, once with HSE06 and twice with dielectric-dependent PBE0, 6 runs (112 atoms): 170 to 353 s each on 16 vCPUs (AMD EPYC, Intel Xeon).", "melt and quench of the film with PET-MAD, 16 runs (152 atoms): 1,633 to 2,027 s each on 4 vCPUs (AMD EPYC).", "relaxation of the sheet on the film with PET-MAD and D3, 16 runs (188 atoms): 187 to 802 s each on 4 vCPUs (AMD EPYC, Intel Xeon).", "r²SCAN+rVV10 relaxation of the stack in our DFT code, 16 runs (188 atoms): 64 to 262 s each on 16 vCPUs (AMD EPYC, Intel Xeon)."]}